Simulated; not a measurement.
{"formula": "La6IrCl11", "space_group": "C2/m", "property": "electric field gradients and quadrupole couplings", "method": {"name": "r²SCAN+rVV10", "program": "dft", "known_error": "These runs use's own PAW data, which differ from the ground state's."}, "notes": ["The gradients are for atoms at rest. Vzz is the tensor's principal value of largest size. A coupling is the size of eQVzz/h, for the isotope's tabulated quadrupole moment Q (Stone, IAEA, INDC(NDS)-0833, 2021). A site's number counts its element's sites in the structure's order.", "Spin–orbit coupling is left out, which can move the gradients at and beside Ir. In our tests it moved some heavy elements' by next to nothing, and Bi's in Bi₂Se₃ by over half."], "caution": "Some of these results are doubtful; see the notes after them.", "structure": {"cell": {"a": 10.432, "b": 12.922, "c": 7.434, "beta": 94.76}, "sites": [["La", "4i", 0.1938, 0, 0.2372], ["La", "8j", 0.139, 0.1565, 0.769], ["Ir", "2a", 0, 0, 0], ["Cl", "2c", 0, 0, 0.5], ["Cl", "4i", 0.3103, 0, 0.6326], ["Cl", "8j", 0.1235, 0.2187, 0.3628], ["Cl", "8j", 0.1507, 0.356, 0.946]], "relaxed_in": "r²SCAN+rVV10", "starting_structure": "a guess, made by putting other elements into another crystal's structure, and relaxing or resizing it with learned potentials"}, "values": {"sites": {"La1": {"Vzz_1e21_V_per_m2": 9.11, "asymmetry": 0.45, "isotope": "139La", "quadrupole_coupling_size_MHz": 45.4, "highest_NQR_line_MHz": 9.52}, "La2": {"Vzz_1e21_V_per_m2": -4.98, "asymmetry": 0.8, "isotope": "139La", "quadrupole_coupling_size_MHz": 24.8, "highest_NQR_line_MHz": 4.94}, "Ir": {"Vzz_1e21_V_per_m2": 99.1, "asymmetry": 0.07, "Vzz_axis": "towards a neighbouring La", "isotope": "191Ir", "quadrupole_coupling_size_MHz": 1954, "highest_NQR_line_MHz": 978}, "Cl1": {"Vzz_1e21_V_per_m2": 2.09, "asymmetry": 0.32, "isotope": "35Cl", "quadrupole_coupling_size_MHz": 4.13, "highest_NQR_line_MHz": 2.1}, "Cl2": {"Vzz_1e21_V_per_m2": -2.45, "asymmetry": 0.31, "isotope": "35Cl", "quadrupole_coupling_size_MHz": 4.83, "highest_NQR_line_MHz": 2.45}, "Cl3": {"Vzz_1e21_V_per_m2": 1.47, "asymmetry": 0.45, "isotope": "35Cl", "quadrupole_coupling_size_MHz": 2.91, "highest_NQR_line_MHz": 1.51}, "Cl4": {"Vzz_1e21_V_per_m2": -3.21, "asymmetry": 0.55, "isotope": "35Cl", "quadrupole_coupling_size_MHz": 6.34, "highest_NQR_line_MHz": 3.33}}}, "ground_state": {"method": "r²SCAN+rVV10", "program": "dft", "energy_above_hull_meV_per_atom": 0, "magnetic_order": "none"}, "notes_on_the_results": {"notes": ["By Löwdin's projections in the DFT code, Ir's d orbitals hold 7.87 electrons, and dxy + dx²−y² − (dxz + dyz)/2 − dz² is +0.11, with z along the axis of Vzz. These counts move charge from anions to cations, so they compare only between sites with like neighbours, and to about 0.03 electron. A positive imbalance makes Vzz more positive, but uneven p orbitals, which aren't counted, often outweigh it.", "The gradient at Ir is less sure than the known error says.", "Where the asymmetry is near 1, Vzz's sign and axis say little.", "The remaining notes are on the crystal's structure and ground state.", "In our tests on compounds of Rh, Ir, Pd, Pt or Au with oxygen or a halogen, so narrow a gap in r²SCAN+rVV10 was typically 45 to 65% narrower than HSE06's, which may itself be too wide."]}, "run_times": {"this_property": ["r²SCAN+rVV10 single point with electric field gradients (18 atoms, 80 k-points): 99 s on 4 vCPUs (Intel Xeon).", "r²SCAN+rVV10 single point (18 atoms, 80 k-points): 18 s on 16 vCPUs (AMD EPYC).", "Together these used 11 vCPU-minutes."]}}